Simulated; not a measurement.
{"formula": "Ti2Se", "space_group": "Pnma", "property": "relaxed structure and formation energy", "method": {"name": "r²SCAN", "program": "dft", "known_error": "On compounds other than oxides and halides in our tests, it missed measured formation enthalpies by 0.06 eV per atom and volumes by 1.6% on average. Its competing phases and elements may have used any of our builds. Put on one zero, their energies agreed within 0.13 meV per atom in nine of ten, but about one magnetic run in fifty ended in another state."}, "notes": ["A learned potential took the relaxation's first steps, and DFT finished it. No distortion of lower symmetry was looked for, except any that an order of spins or orbitals brings, so the crystal may be unstable against one.", "The hull is built from a list of measured and predicted phases of these elements, in the same method. Most of those were relaxed by a learned potential and then loosely by DFT, which in a few left the potential's cell as it was.", "In our tests the cohesive energies of 22 transition metals missed by 0.4 eV per atom on average, and a compound carries its elements' errors in proportion.", "The states at the Fermi level are averaged over about 0.1 eV.", "A label such as Ti1 counts that element's sites, in the structure's order.", "The formation energy is relative to ω-Ti (lower in r²SCAN than its usual form) and trigonal Se.", "A real form can lie above another if it is made at high pressure or temperature. DFT can also misrank two forms, as r²SCAN puts rutile above anatase, and hcp Co above bcc."], "values": {"formation_energy_eV_per_atom": -0.921, "energy_above_hull_meV_per_atom": 6, "cohesive_energy_eV_per_atom": 4.89, "band_gap_eV": 0.0, "states_at_fermi_level_per_eV_per_atom": 0.7, "unenhanced_sommerfeld_coefficient_mJ_per_K2_per_mol_of_atoms": 1.65, "density_g_per_cm3": 5.96, "volume_Å3_per_atom": 16.22, "magnetic_order": "none", "dimensions_of_bonding": 3, "is_polar": false, "nearest_neighbours_Å": {"Ti–Se": 2.52}, "neighbours": {"Ti1": "2 Se at 2.59 and 2.69 Å and 12 Ti at 2.76 to 3.46 Å", "Ti2": "3 Se (2 at 2.55 and 1 at 2.60 Å) and 11 Ti at 2.78 to 3.46 Å", "Ti3": "5 Se (1 at 2.52, 2 at 2.56 and 2 at 2.60 Å) and 10 Ti at 2.93 to 3.49 Å", "Ti4": "5 Se at 2.58 to 2.86 Å and 10 Ti (4 at 2.90 to 2.93 and 6 at 3.28 to 3.46 Å)", "Ti5": "4 Se (2 at 2.58 and 2 at 2.62 Å) and 12 Ti at 2.89 to 3.56 Å", "Ti6": "5 Se (2 at 2.60, 2 at 2.65 and 1 at 2.69 Å) and 11 Ti at 2.96 to 3.56 Å", "Se1": "7 Ti at 2.52 to 2.65 Å", "Se2": "8 Ti at 2.60 to 2.77 Å", "Se3": "9 Ti at 2.55 to 2.86 Å"}, "lowest_mixture_of_other_formulas": [{"formula": "Ti45Se16", "space_group": "C2/m", "share_of_atoms": 0.61, "formation_energy_eV_per_atom": -0.739, "structure_is_from": "the Materials Project"}, {"formula": "Ti5Se4", "space_group": "I4/m", "share_of_atoms": 0.39, "formation_energy_eV_per_atom": -1.177, "structure_is_from": "the Materials Project"}], "energy_above_that_mixture_meV_per_atom": -11}, "measured": ["Measured on Ti2Se (Pnnm): volume 16.46 Å³/atom (diffraction)."], "structure": {"cell": {"a": 17.785, "b": 3.46, "c": 9.491}, "sites": [["Ti", "4c", 0.0132, 0.25, 0.1106], ["Ti", "4c", 0.1068, 0.25, 0.8477], ["Ti", "4c", 0.1595, 0.25, 0.5389], ["Ti", "4c", 0.2724, 0.25, 0.2522], ["Ti", "4c", 0.3547, 0.25, 0.5802], ["Ti", "4c", 0.4688, 0.25, 0.888], ["Se", "4c", 0.1278, 0.25, 0.2796], ["Se", "4c", 0.2383, 0.25, 0.9672], ["Se", "4c", 0.4251, 0.25, 0.1593]], "relaxed_in": "r²SCAN", "before_relaxation": {"source": "a calculated one from the Materials Project", "space_group": "Pnma", "cell": {"a": 17.798, "b": 3.461, "c": 9.505}, "sites": [["Ti", "4c", 0.0132, 0.25, 0.1103], ["Ti", "4c", 0.1067, 0.25, 0.8481], ["Ti", "4c", 0.1595, 0.25, 0.5388], ["Ti", "4c", 0.2725, 0.25, 0.2518], ["Ti", "4c", 0.3546, 0.25, 0.5801], ["Ti", "4c", 0.4688, 0.25, 0.8882], ["Se", "4c", 0.1279, 0.25, 0.2797], ["Se", "4c", 0.2383, 0.25, 0.9667], ["Se", "4c", 0.425, 0.25, 0.1593]]}}, "notes_on_the_results": {"notes": ["Through its 2 to 5 Se, each Ti shares a face with 0 to 1 Ti, edges with 2 to 11 Ti, and corners with 10 to 18 Ti (Ti–Se–Ti 64 to 143°).", "The crystal lies 6 meV per atom above another structure of this formula, a measured one (COD 8103791) in space group Pnnm. That structure has a formation energy of −0.927 eV per atom and 16.2 Å³ per atom, and is listed with 36 atoms in its primitive cell. On its own mesh of k-points, that structure's gap is zero in r²SCAN.", "The relaxed crystal is itself among the listed phases, one from the Materials Project, and the Materials Project or the COD lists a sample in its space group.", "No state is clearly lower than this one, of those found from 13 collinear starts."]}, "run_times": {"relaxation_and_ground_state": ["The learned potential PET-MAD, first guess at the structure, which DFT may not use (36 atoms): 15 s on 4 vCPUs (Intel Xeon).", "r²SCAN single point (36 atoms, 16 k-points, spin-polarised): 70 s on 4 vCPUs (AMD EPYC).", "r²SCAN single point, 16 runs: from 19 s (36 atoms, 72 k-points, light settings) to 4.8 min (36 atoms, 72 k-points, spin-polarised, light settings) on 16 vCPUs, summing to 21 min.", "r²SCAN relaxation (36 atoms, 84 k-points, 5 steps): 46 s on 16 vCPUs (AMD EPYC).", "r²SCAN single point with band energies (36 atoms, 96 k-points, bands at 107 k-points): 79 s on 16 vCPUs (AMD EPYC).", "Together these used 6.1 vCPU-hours."]}}